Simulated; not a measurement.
{"subject": "Diffusion of La along the coincidence interface of Ir(111) with Ti-terminated TiN(111)", "series": ["Solutes and the host's own atoms diffusing along the coincidence interface of Ir(111) with Ti-terminated TiN(111), in which the moving element changes", "Diffusion of La along interfaces of Ir (fcc), in which the liner or cap changes"], "method": "Plane-wave PAW r²SCAN, at a cutoff of 570 eV, with no spin–orbit coupling, zero-point energy, tunnelling or entropy. The periodic cell has 187 sites and one defect, 10.9 Å from its images. Its size is fixed, as are the atoms at its second interface, 13.4 Å away through the Ir and 9.4 Å on the other side. The perfect crystal's cell has 108 sites, and meshes that are about as dense. A learned potential proposed the defect's forms and the hops between them, some of several atoms at once, from 4.5 Å into the Ir, where heights are negative, to 1.0 Å beyond the interface. The guest wasn't tried on the sites of the TiN or inside that, where it may lie lower. An optimiser of ours then relaxed on r²SCAN's forces the forms that might be lowest, and the forms and saddles of the lowest routes, aiming at 0.03 eV/Å, on 4 k-points and with a Gaussian smearing of 0.25 eV. Those runs had no spin. It passed by those of the host's hops that the potential, corrected by the case's DFT results, put about 0.3 eV or more under their route's top. Hops in which atoms pass from site to site in a ring round the cell were left out. Each relaxed hop was traced from end to end, in steps that move no atom by more than about 1 Å, so a short one may have no points but its ends and its top. No frequencies were calculated. Each energy is a single point on 25 k-points, with a search for lower electronic states, extrapolated from a smearing of 0.15 eV. There the program solves a few k-points and interpolates to the rest, and the search's trials take a coarser mesh. The other methods are such single points on r²SCAN's deciding structures, on 25 k-points, scaled to their own volume of Ir: PBEsol (480 eV, lengths × 0.9959) and RPBE (480 eV, lengths × 1.011). Lengths, charges and moments are r²SCAN's. A route is a chain of hops that carries La on without end, at least partly along the named direction, and its migration barrier is its highest point over that defect's lowest form. A guest and its vacancy or extra atom travel together, within about half the cell's width, so routes on which they part are left out. Each activation energy counts from the lowest state in its own cell, so where the interface binds the mover it can have a higher one than the crystal and still carry more. An activation energy adds the cost of forming that defect from the lowest state of La in the same cell, with the host's atoms taken from or given to the perfect crystal.", "known_errors": "In random cases without a gap, a second search, twice as hard and on another potential, changed the easiest direction's value by 0.03 eV on average (2% of the mean value), and by over 0.1 eV in 4 of 32, and the other direction's by 0.02 eV on average (1% of the mean value), and by over 0.1 eV in 3 of 32. In tests, mostly of metals' grain boundaries, a new search in a cell of about twice the area changed the easiest direction's value by 0.15 eV on average (8% of the mean value), and by over 0.1 eV in 7 of 12, and the other direction's by 0.13 eV on average (6% of the mean value), and by over 0.1 eV in 3 of 11. One ordered boundary or interface at 0 K isn't a real one, which is more disordered and has many routes.", "lab_check": "This sort missed its lab check, of activation energies along wires' interfaces. Differences between liners or caps were off by 0.39 eV, or 128% of their measured size. Real liners and caps are often amorphous, and ours are crystals.", "clean_interface": {"method": "r²SCAN", "surface_cells_of_wire_and_partner": [16, 13], "angle_between_their_shortest_lattice_vectors_deg": 13.9, "wire_strain_percent": 0, "partner_principal_strains_percent": [0.8, 0.8], "wire_thickness_A": 13.4, "partner_thickness_A": 9.4, "wire_atoms_in_a_full_layer": 16, "wire_atoms_added_at_the_interface": 0, "wires_outer_layers": [{"atoms": 16, "spacing_from_the_partners_first_layer_A": 2.2}], "pairs_across_the_interface": {"Ir-N": {"shortest_A": 3.36}, "Ir-Ti": {"shortest_A": 2.41, "within_3.61_A": {"pairs_per_nm2": 46.9, "mean_A": 2.88}}}, "work_of_separation_J_m2": 5.85, "work_of_parting_one_layer_within_the_wire_J_m2": 3.65, "found_by": "learned potentials' searches over translations and the number of the wire's atoms, with the lowest forms relaxed in r²SCAN. The orientation and termination were chosen, and the interface was kept sharp."}, "in_the_perfect_crystal": [{"defect": "La on a site", "searched": {"PET-MAD": {"starts": 5, "forms": 1}, "r²SCAN": {"forms": 1}}, "forms": [{"form": "A", "La": {"neighbours_A": {"Ir": [2.82, 2.82, 2.82, 2.82, 2.82, 2.82, 2.82, 2.82, 2.82, 2.82, 2.82, 2.82]}, "next_atom_beyond_those_A": 3.83, "Voronoi_volume_A3": 15.8, "from_the_nearest_Ir_site_A": 0.0, "Bader_charge_e": 1.28}, "over_the_lowest_form_eV": {"r²SCAN": 0.0}}], "lowest_form_over_the_lowest_state_of_La_here_eV": {"r²SCAN": 0.0, "PBEsol": 0.0, "RPBE": 0.0}}, {"defect": "La in place of Ir, with one Ir vacancy", "searched": {"PET-MAD": {"starts": 20, "forms": 6, "paths": 22}, "r²SCAN": {"forms": 2, "paths": 1, "further_tops_looked_at": 1}}, "forms": [{"form": "A", "La": {"neighbours_A": {"Ir": [2.66, 2.66, 2.66, 2.66, 2.88, 2.88, 3.08, 3.08, 3.08, 3.08, 3.3, 3.41, 3.41]}, "next_atom_beyond_those_A": 3.88, "Voronoi_volume_A3": 18.4, "from_the_nearest_Ir_site_A": 0.62, "Bader_charge_e": 1.35}, "emptiest_Ir_site_before_it_was_emptied": {"neighbours_A": {"Ir": [2.72, 2.72, 2.72, 2.72, 2.72, 2.72, 2.72, 2.72, 2.72, 2.72, 2.72, 2.72]}, "next_atom_beyond_those_A": 3.84, "Voronoi_volume_A3": 14.2}, "nearest_atom_to_that_site_now_A": 2.1, "La_to_that_A": 2.1, "over_the_lowest_form_eV": {"r²SCAN": 0.0}}, {"form": "B", "La": {"neighbours_A": {"Ir": [2.81, 2.81, 2.81, 2.82, 2.82, 2.82, 2.82, 2.82, 2.83, 2.83, 2.84, 2.84]}, "next_atom_beyond_those_A": 3.81, "Voronoi_volume_A3": 15.9, "from_the_nearest_Ir_site_A": 0.04, "Bader_charge_e": 1.28}, "emptiest_Ir_site_before_it_was_emptied": {"neighbours_A": {"Ir": [2.72, 2.72, 2.72, 2.72, 2.72, 2.72, 2.72, 2.72, 2.72, 2.72, 2.72, 2.72]}, "next_atom_beyond_those_A": 3.84, "Voronoi_volume_A3": 14.2}, "nearest_atom_to_that_site_now_A": 2.59, "La_to_that_A": 4.67, "over_the_lowest_form_eV": {"r²SCAN": 1.24}}], "lowest_form_over_the_lowest_state_of_La_here_eV": {"r²SCAN": 0.38, "PBEsol": 0.68, "RPBE": 0.43}, "main_hops": [{"hop": 1, "between_forms": ["A", "B"], "atoms_that_move_A": [["Ir", 2.6], ["La", 2.07]], "La_at_the_top": {"neighbours_A": {"Ir": [2.69, 2.69, 2.71, 2.74, 2.85, 2.86, 2.97, 2.98, 2.99, 3.01, 3.08, 3.13]}, "next_atom_beyond_those_A": 3.55, "Voronoi_volume_A3": 17.0, "Bader_charge_e": 1.34}, "top_over_its_two_ends_eV": {"r²SCAN": [2.61, 1.36]}, "top_over_the_lowest_form_eV": {"r²SCAN": 2.61}}], "lowest_route_in_any_direction": {"hops_in_a_repeat": 7, "repeat_A": 2.72, "highest_hop": 1, "migration_barrier_eV": {"r²SCAN": 2.61, "PBEsol": 2.71, "RPBE": 2.41}}}, {"defect": "La as an interstitial, or on a site beside an interstitial Ir atom", "not_calculated": "The learned potential put this defect's forms, and any routes that it found, over 1 eV above another's."}], "at_the_interface": [{"defect": "La on a site", "searched": {"PET-MAD": {"starts": 28, "forms": 12}, "r²SCAN": {"forms": 3}}, "forms": [{"form": "A", "La": {"height_A": -3.13, "neighbours_A": {"Ir": [2.81, 2.81, 2.82, 2.82, 2.82, 2.83, 2.83, 2.85, 2.87, 2.95, 2.96, 2.97]}, "next_atom_beyond_those_A": 3.63, "Voronoi_volume_A3": 16.5, "from_the_nearest_Ir_site_A": 0.22, "Bader_charge_e": 1.31}, "over_the_lowest_form_eV": {"r²SCAN": 0.0}}, {"form": "B", "La": {"height_A": -3.15, "neighbours_A": {"Ir": [2.81, 2.81, 2.82, 2.82, 2.83, 2.84, 2.85, 2.85, 2.88, 2.94, 2.95, 2.96]}, "next_atom_beyond_those_A": 3.68, "Voronoi_volume_A3": 16.6, "from_the_nearest_Ir_site_A": 0.2, "Bader_charge_e": 1.32}, "over_the_lowest_form_eV": {"r²SCAN": 0.01}}, {"form": "C", "La": {"height_A": -3.15, "neighbours_A": {"Ir": [2.77, 2.8, 2.81, 2.81, 2.82, 2.83, 2.84, 2.84, 2.87, 2.93, 2.94, 2.95]}, "next_atom_beyond_those_A": 3.66, "Voronoi_volume_A3": 16.4, "from_the_nearest_Ir_site_A": 0.21, "Bader_charge_e": 1.3}, "over_the_lowest_form_eV": {"r²SCAN": 0.04}}], "lowest_form_over_the_lowest_state_of_La_here_eV": {"r²SCAN": 0.02, "PBEsol": 0.0, "RPBE": 0.0}}, {"defect": "La in place of Ir, with one Ir vacancy", "searched": {"PET-MAD": {"starts": 292, "forms": 221, "paths": 537}, "r²SCAN": {"forms": 28, "paths": 25, "further_tops_looked_at": 17}}, "forms": [{"form": "A", "La": {"height_A": -3.19, "neighbours_A": {"Ir": [2.61, 2.62, 2.64, 2.69]}, "next_atom_beyond_those_A": 3.03, "Voronoi_volume_A3": 19.9, "from_the_nearest_Ir_site_A": 1.09, "Bader_charge_e": 1.39}, "emptiest_Ir_site_before_it_was_emptied": {"height_A": -3.36, "neighbours_A": {"Ir": [2.69, 2.7, 2.7, 2.7, 2.7, 2.72, 2.72, 2.73, 2.74, 2.75, 2.79, 2.8]}, "next_atom_beyond_those_A": 3.83, "Voronoi_volume_A3": 14.3}, "nearest_atom_to_that_site_now_A": 1.61, "La_to_that_A": 1.61, "over_the_lowest_form_eV": {"r²SCAN": 0.0}}, {"form": "B", "La": {"height_A": -3.21, "neighbours_A": {"Ir": [2.67, 2.69, 2.7, 2.74, 2.92, 2.97, 3.12, 3.13, 3.22, 3.22, 3.29]}, "next_atom_beyond_those_A": 3.41, "Voronoi_volume_A3": 19.4, "from_the_nearest_Ir_site_A": 0.72, "Bader_charge_e": 1.4}, "emptiest_Ir_site_before_it_was_emptied": {"height_A": -3.39, "neighbours_A": {"Ir": [2.67, 2.68, 2.69, 2.7, 2.71, 2.71, 2.72, 2.74, 2.74, 2.74, 2.78, 2.8]}, "next_atom_beyond_those_A": 3.8, "Voronoi_volume_A3": 14.3}, "nearest_atom_to_that_site_now_A": 1.99, "La_to_that_A": 1.99, "over_the_lowest_form_eV": {"r²SCAN": 0.03}}, {"form": "C", "La": {"height_A": -3.21, "neighbours_A": {"Ir": [2.6, 2.62, 2.65, 2.67]}, "next_atom_beyond_those_A": 3.05, "Voronoi_volume_A3": 20.0, "from_the_nearest_Ir_site_A": 1.35, "Bader_charge_e": 1.39}, "emptiest_Ir_site_before_it_was_emptied": {"height_A": -3.35, "neighbours_A": {"Ir": [2.69, 2.7, 2.7, 2.71, 2.71, 2.72, 2.73, 2.73, 2.74, 2.76, 2.79, 2.81]}, "next_atom_beyond_those_A": 3.8, "Voronoi_volume_A3": 14.4}, "nearest_atom_to_that_site_now_A": 1.36, "La_to_that_A": 1.36, "over_the_lowest_form_eV": {"r²SCAN": 0.11}}, {"form": "D", "La": {"height_A": -3.21, "neighbours_A": {"Ir": [2.58, 2.59, 2.63, 2.67]}, "next_atom_beyond_those_A": 3.08, "Voronoi_volume_A3": 19.8, "from_the_nearest_Ir_site_A": 1.26, "Bader_charge_e": 1.38}, "emptiest_Ir_site_before_it_was_emptied": {"height_A": -3.36, "neighbours_A": {"Ir": [2.69, 2.7, 2.7, 2.7, 2.7, 2.72, 2.72, 2.73, 2.74, 2.75, 2.79, 2.8]}, "next_atom_beyond_those_A": 3.83, "Voronoi_volume_A3": 14.3}, "nearest_atom_to_that_site_now_A": 1.46, "La_to_that_A": 1.46, "over_the_lowest_form_eV": {"r²SCAN": 0.12}}, {"form": "E", "La": {"height_A": -2.73, "neighbours_A": {"Ir": [2.71, 2.71, 2.72, 2.76, 2.91, 2.91, 3.05, 3.07, 3.2, 3.2, 3.33, 3.34, 3.35]}, "next_atom_beyond_those_A": 3.84, "Voronoi_volume_A3": 19.0, "from_the_nearest_Ir_site_A": 0.73, "Bader_charge_e": 1.39}, "emptiest_Ir_site_before_it_was_emptied": {"height_A": -1.22, "neighbours_A": {"Ti": [2.41], "Ir": [2.67, 2.67, 2.67, 2.69, 2.69, 2.7, 2.72, 2.73, 2.74]}, "next_atom_beyond_those_A": 3.47, "Voronoi_volume_A3": 14.5}, "nearest_atom_to_that_site_now_A": 1.96, "La_to_that_A": 1.96, "over_the_lowest_form_eV": {"r²SCAN": 0.12}}, {"form": "F", "La": {"height_A": -3.15, "neighbours_A": {"Ir": [2.8, 2.82, 2.82, 2.83, 2.83, 2.85, 2.86, 2.86, 2.86, 2.93, 2.94, 2.97]}, "next_atom_beyond_those_A": 3.72, "Voronoi_volume_A3": 16.6, "from_the_nearest_Ir_site_A": 0.2, "Bader_charge_e": 1.32}, "emptiest_Ir_site_before_it_was_emptied": {"height_A": -3.39, "neighbours_A": {"Ir": [2.67, 2.68, 2.69, 2.7, 2.71, 2.71, 2.72, 2.74, 2.74, 2.74, 2.78, 2.8]}, "next_atom_beyond_those_A": 3.8, "Voronoi_volume_A3": 14.3}, "nearest_atom_to_that_site_now_A": 2.5, "La_to_that_A": 4.62, "over_the_lowest_form_eV": {"r²SCAN": 1.39}}], "lowest_form_over_the_lowest_state_of_La_here_eV": {"r²SCAN": 0.0, "PBEsol": 0.28, "RPBE": 0.07}, "main_hops": [{"hop": 1, "between_forms": ["D", "one that isn't listed"], "atoms_that_move_A": [["Ir", 2.63], ["La", 1.43]], "La_at_the_top": {"height_A": -3.21, "neighbours_A": {"Ir": [2.72, 2.76, 2.76, 2.79, 2.83, 2.95, 2.96, 2.97, 3.0, 3.04, 3.08, 3.16]}, "next_atom_beyond_those_A": 3.59, "Voronoi_volume_A3": 17.5, "Bader_charge_e": 1.36}, "top_over_the_lowest_form_eV": {"r²SCAN": 2.72}}, {"hop": 2, "between_forms": ["one that isn't listed", "one that isn't listed"], "atoms_that_move_A": [["Ir", 2.38]], "Ir_at_the_top": {"height_A": -2.22, "neighbours_A": {"Ir": [2.52, 2.55, 2.56, 2.56, 2.7, 2.76, 2.77, 2.88]}, "next_atom_beyond_those_A": 3.28, "Voronoi_volume_A3": 16.8, "Bader_charge_e": -0.05}, "top_over_the_lowest_form_eV": {"r²SCAN": 2.74}}, {"hop": 3, "between_forms": ["F", "C"], "atoms_that_move_A": [["Ir", 2.58], ["La", 1.31]], "La_at_the_top": {"height_A": -3.2, "neighbours_A": {"Ir": [2.71, 2.76, 2.77, 2.77, 2.89, 2.97, 2.97, 3.01, 3.03, 3.06, 3.11, 3.18]}, "next_atom_beyond_those_A": 3.56, "Voronoi_volume_A3": 17.8, "Bader_charge_e": 1.37}, "top_over_its_two_ends_eV": {"r²SCAN": [1.37, 2.64]}, "top_over_the_lowest_form_eV": {"r²SCAN": 2.76}}], "lowest_route_along_[-101]": {"hops_in_a_repeat": 26, "repeat_A": {"[-101]": 10.87, "[1-21]": 0.0}, "highest_hop": 3, "migration_barrier_eV": {"r²SCAN": 2.76, "PBEsol": 2.82, "RPBE": 2.52}}, "lowest_route_along_[1-21]": {"hops_in_a_repeat": 26, "repeat_A": {"[-101]": 5.44, "[1-21]": 9.42}, "highest_hop": 3, "migration_barrier_eV": {"r²SCAN": 2.76, "PBEsol": 2.82, "RPBE": 2.52}}}, {"defect": "La as an interstitial, or on a site beside an interstitial Ir atom", "not_calculated": "The learned potential put this defect's forms, and any routes that it found, over 1 eV above another's."}], "result": {"in the perfect crystal": {"carried_in_r²SCAN_by": "La in place of Ir, with one Ir vacancy", "activation_energy_eV": {"r²SCAN": 2.99, "PBEsol": 3.39, "RPBE": 2.85}}, "along [-101]": {"carried_in_r²SCAN_by": "La in place of Ir, with one Ir vacancy", "activation_energy_eV": {"r²SCAN": 2.76, "PBEsol": 3.1, "RPBE": 2.59}}, "along [1-21]": {"carried_in_r²SCAN_by": "La in place of Ir, with one Ir vacancy", "activation_energy_eV": {"r²SCAN": 2.76, "PBEsol": 3.1, "RPBE": 2.59}}, "segregation_energy_eV_negative_if_bound": {"r²SCAN": -0.82, "PBEsol": -0.77, "RPBE": -0.72}, "easiest_top_over_the_lowest_state_in_the_perfect_crystal_eV": {"r²SCAN": 1.93, "PBEsol": 2.33, "RPBE": 1.87}, "easiest_direction_less_the_perfect_crystal_eV": {"r²SCAN": -0.24, "PBEsol": -0.29, "RPBE": -0.26}, "agreement": "The methods agree on the sign. In r²SCAN, PBEsol and RPBE the activation energy is lower along the interface. They span 0.05 eV, or 17% of the largest.", "with_the_segregation_energy_counted": {"about": "That difference plus the segregation energy is the change in the activation energy of the flux of La, while it's dilute and in equilibrium with the perfect crystal. A strongly bound one soon fills its sites, and then gains less.", "easiest_direction_less_the_perfect_crystal_eV": {"r²SCAN": -1.06, "PBEsol": -1.06, "RPBE": -0.98}, "agreement": "The methods agree on the sign. In r²SCAN, PBEsol and RPBE that flux has a lower activation energy along the interface. They span 0.08 eV, or 8% of the largest."}, "log10_rates": {"about": "The common logarithm of (kT/h) exp(−E/kT), per second, with that activation energy as E. The prefactor is assumed, and entropies and correlation are left out, so it may be off by a few powers of ten.", "at_100_C": {"easiest direction": {"r²SCAN": -24.4, "PBEsol": -29.0, "RPBE": -22.1, "spread": 6.9}, "perfect crystal": {"r²SCAN": -27.5, "PBEsol": -32.9, "RPBE": -25.6, "spread": 7.3}}, "at_400_C": {"easiest direction": {"r²SCAN": -7.5, "PBEsol": -10.1, "RPBE": -6.2, "spread": 3.9}, "perfect crystal": {"r²SCAN": -9.2, "PBEsol": -12.2, "RPBE": -8.2, "spread": 4.0}}}}, "structures": {"of": "La in place of Ir, with one Ir vacancy, at the interface, relaxed in r²SCAN", "cell_A": [[10.8748, 0.0, 0.0], [-5.4374, 9.4178, 0.0], [5.4374, -3.1393, 22.7769]], "interface_at_z_A": 11.39, "symbols": "N N N N N N N N N N N N N Ti Ti Ti Ti Ti Ti Ti Ti Ti Ti Ti Ti Ti Ir Ir Ir Ir Ir Ir Ir Ir Ir Ir Ir Ir Ir Ir Ir Ir Ti Ti Ti Ti Ti Ti Ti Ti Ti Ti Ti Ti Ti N N N N N N N N N N N N N Ti Ti Ti Ti Ti Ti Ti Ti Ti Ti Ti Ti Ti N N N N N N N N N N N N N Ti Ti Ti Ti Ti Ti Ti Ti Ti Ti Ti Ti Ti Ir Ir Ir Ir Ir Ir Ir Ir Ir Ir Ir Ir Ir Ir Ir Ir Ir Ir Ir Ir Ir Ir Ir Ir Ir Ir Ir Ir Ir Ir Ir Ir Ir Ir Ir Ir Ir Ir Ir Ir Ir Ir Ir Ir Ir Ir Ir Ir Ir Ir Ir Ir Ir Ir Ir Ir Ir Ir Ir Ir Ir Ir Ir Ir Ir Ir Ir Ir Ir Ir Ir Ir Ir Ir Ir Ir Ir Ir La", "lowest_form_A": [[10.06, 3.41, 18.51], [12.15, 1.18, 18.54], [2.07, 4.09, 18.52], [14.24, -1.0, 18.51], [4.22, 1.89, 18.58], [4.96, 4.81, 18.58], [-0.0, 6.28, 18.48], [6.3, -0.26, 18.52], [7.12, 2.71, 18.58], [7.94, 5.58, 18.52], [8.32, -2.42, 18.51], [9.21, 0.51, 18.54], [11.26, -1.7, 18.54], [8.82, 2.23, 19.69], [10.87, -0.0, 19.68], [11.68, 2.86, 19.7], [12.95, -2.13, 19.7], [2.96, 0.66, 19.69], [3.66, 3.53, 19.69], [9.62, 5.13, 19.69], [5.07, -1.48, 19.69], [5.98, 1.4, 19.69], [6.66, 4.48, 19.69], [1.62, 5.77, 19.69], [8.0, -0.73, 19.7], [4.53, 6.53, 19.69], [-0.0, 6.28, 21.84], [4.01, -0.76, 21.88], [2.68, 1.65, 21.89], [1.41, 3.98, 21.88], [2.77, 6.32, 21.88], [6.72, -0.77, 21.88], [5.36, 1.6, 22.01], [4.14, 3.97, 22.01], [5.53, 6.27, 21.89], [9.54, -0.8, 21.83], [8.1, 1.49, 21.89], [6.81, 3.85, 22.01], [8.18, 6.21, 21.88], [12.23, -0.75, 21.83], [10.84, 1.55, 21.83], [9.53, 3.86, 21.88], [7.51, 7.2, 12.49], [9.65, 4.94, 12.5], [4.91, -1.4, 12.5], [0.91, 2.9, 12.48], [1.79, 5.88, 12.5], [7.97, -0.69, 12.58], [2.89, 0.73, 12.45], [3.81, 3.65, 12.52], [4.65, 6.55, 12.48], [10.88, 0.01, 12.5], [5.78, 1.51, 12.62], [6.69, 4.3, 12.53], [8.79, 2.12, 12.52], [-1.68, 6.72, 13.61], [0.48, 4.6, 13.62], [1.22, 7.52, 13.63], [2.54, 2.41, 13.67], [3.38, 5.33, 13.68], [9.63, -1.19, 13.67], [4.58, 0.25, 13.69], [5.43, 3.17, 13.75], [6.26, 6.02, 13.7], [12.54, -0.51, 13.64], [7.52, 1.0, 13.74], [8.37, 3.85, 13.69], [10.5, 1.7, 13.66], [7.96, 5.55, 14.86], [10.06, 3.38, 14.86], [0.0, 6.28, 14.81], [12.15, 1.2, 14.86], [2.1, 4.11, 14.85], [2.94, 7.01, 14.87], [3.33, -0.97, 14.86], [4.17, 1.93, 14.89], [5.01, 4.83, 14.88], [11.28, -1.69, 14.87], [6.27, -0.24, 14.88], [7.12, 2.68, 14.9], [9.22, 0.5, 14.9], [9.63, 5.07, 16.08], [11.73, 2.9, 16.09], [1.67, 5.8, 16.08], [2.93, 0.71, 16.1], [3.76, 3.62, 16.12], [4.59, 6.52, 16.11], [5.01, -1.46, 16.08], [5.86, 1.46, 16.13], [6.69, 4.36, 16.13], [12.96, -2.18, 16.09], [7.95, -0.71, 16.1], [8.8, 2.19, 16.11], [10.88, 0.0, 16.1], [8.37, 3.88, 17.35], [10.47, 1.7, 17.32], [0.43, 4.59, 17.33], [12.55, -0.5, 17.32], [2.51, 2.4, 17.33], [3.33, 5.31, 17.34], [9.2, 6.75, 17.33], [4.61, 0.23, 17.35], [5.44, 3.14, 17.39], [6.26, 6.04, 17.34], [6.69, -1.93, 17.33], [7.54, 0.98, 17.34], [9.61, -1.2, 17.32], [-4.09, 8.65, 1.38], [-0.03, 1.55, 1.37], [-1.41, 3.92, 1.39], [-2.73, 6.33, 1.39], [-1.35, 8.67, 1.4], [2.7, 1.56, 1.36], [1.31, 3.88, 1.4], [-0.0, 6.28, 1.44], [1.4, 8.61, 1.38], [5.45, 1.57, 1.35], [4.06, 3.9, 1.36], [2.73, 6.24, 1.4], [4.09, 8.62, 1.37], [8.16, 1.56, 1.36], [6.78, 3.95, 1.34], [5.44, 6.29, 1.36], [-2.73, 7.87, 3.6], [1.34, 0.79, 3.59], [-0.03, 3.12, 3.59], [-1.38, 5.49, 3.6], [0.0, 7.84, 3.59], [4.08, 0.8, 3.59], [2.7, 3.12, 3.59], [1.35, 5.46, 3.6], [2.72, 7.81, 3.57], [6.78, 0.78, 3.57], [5.4, 3.15, 3.53], [4.08, 5.48, 3.59], [5.43, 7.85, 3.59], [9.49, 0.77, 3.58], [8.14, 3.14, 3.55], [6.78, 5.5, 3.59], [-1.37, 7.08, 5.79], [2.73, 0.02, 5.82], [1.33, 2.33, 5.81], [-0.03, 4.67, 5.8], [1.35, 7.02, 5.75], [5.44, 0.01, 5.8], [4.1, 2.34, 5.83], [2.7, 4.66, 5.81], [4.05, 7.06, 5.8], [8.16, -0.02, 5.77], [6.77, 2.41, 5.66], [5.4, 4.7, 5.81], [6.77, 7.09, 5.8], [10.84, 0.01, 5.83], [9.46, 2.34, 5.82], [8.13, 4.72, 5.8], [-0.05, 6.23, 7.96], [4.14, -0.72, 8.0], [2.76, 1.57, 8.03], [1.31, 3.86, 8.01], [2.74, 6.16, 8.02], [6.84, -1.03, 7.95], [4.1, 3.86, 8.03], [5.39, 6.32, 8.04], [9.5, -0.8, 8.04], [6.77, 4.15, 8.01], [8.15, 6.38, 8.0], [12.23, -0.74, 8.05], [10.8, 1.56, 8.04], [9.44, 3.93, 8.0], [1.27, 5.44, 10.19], [0.03, 7.83, 10.14], [4.18, 0.82, 10.29], [2.69, 3.09, 10.28], [4.01, 5.43, 10.31], [2.74, 7.76, 10.32], [6.83, 0.66, 10.67], [5.43, 3.16, 10.44], [6.75, 5.6, 10.34], [5.44, 7.9, 10.33], [9.49, 0.75, 10.39], [8.11, 3.29, 10.45], [-1.41, 5.57, 10.17], [-2.68, 7.96, 10.29], [1.31, 0.82, 10.35], [-0.14, 3.12, 10.26], [7.06, 1.55, 8.2]], "top_of_the_easiest_route_A": [[10.06, 3.41, 18.51], [12.15, 1.18, 18.54], [2.07, 4.09, 18.52], [14.24, -1.0, 18.51], [4.22, 1.89, 18.58], [4.96, 4.81, 18.58], [-0.0, 6.28, 18.48], [6.3, -0.26, 18.52], [7.12, 2.71, 18.58], [7.94, 5.58, 18.52], [8.32, -2.42, 18.51], [9.21, 0.51, 18.54], [11.26, -1.7, 18.54], [8.82, 2.23, 19.69], [10.87, -0.0, 19.68], [11.68, 2.86, 19.7], [12.95, -2.13, 19.7], [2.96, 0.66, 19.69], [3.66, 3.53, 19.69], [9.62, 5.13, 19.69], [5.07, -1.48, 19.69], [5.98, 1.4, 19.69], [6.66, 4.48, 19.69], [1.62, 5.77, 19.69], [8.0, -0.73, 19.7], [4.53, 6.53, 19.69], [-0.0, 6.28, 21.84], [4.01, -0.76, 21.88], [2.68, 1.65, 21.89], [1.41, 3.98, 21.88], [2.77, 6.32, 21.88], [6.72, -0.77, 21.88], [5.36, 1.6, 22.01], [4.14, 3.97, 22.01], [5.53, 6.27, 21.89], [9.54, -0.8, 21.83], [8.1, 1.49, 21.89], [6.81, 3.85, 22.01], [8.18, 6.21, 21.88], [12.23, -0.75, 21.83], [10.84, 1.55, 21.83], [9.53, 3.86, 21.88], [7.51, 7.18, 12.52], [9.71, 4.97, 12.41], [4.96, -1.38, 12.49], [0.92, 2.92, 12.49], [1.8, 5.86, 12.52], [7.99, -0.65, 12.56], [2.89, 0.76, 12.49], [3.82, 3.65, 12.51], [4.65, 6.51, 12.57], [10.89, 0.0, 12.56], [5.83, 1.48, 12.49], [6.72, 4.24, 12.58], [8.85, 2.14, 12.53], [-1.64, 6.73, 13.58], [0.48, 4.61, 13.64], [1.24, 7.52, 13.63], [2.55, 2.42, 13.69], [3.38, 5.31, 13.72], [9.63, -1.2, 13.71], [4.6, 0.27, 13.67], [5.44, 3.13, 13.73], [6.29, 6.0, 13.72], [12.56, -0.52, 13.65], [7.53, 1.01, 13.69], [8.43, 3.86, 13.67], [10.51, 1.71, 13.68], [7.98, 5.55, 14.85], [10.08, 3.39, 14.86], [0.01, 6.29, 14.81], [12.16, 1.2, 14.88], [2.12, 4.11, 14.87], [2.94, 7.02, 14.89], [3.35, -0.97, 14.84], [4.2, 1.93, 14.87], [5.03, 4.82, 14.9], [11.3, -1.7, 14.9], [6.28, -0.22, 14.86], [7.13, 2.66, 14.89], [9.22, 0.51, 14.9], [9.64, 5.08, 16.08], [11.74, 2.9, 16.1], [1.67, 5.8, 16.09], [2.94, 0.71, 16.1], [3.77, 3.61, 16.12], [4.6, 6.52, 16.12], [5.03, -1.45, 16.08], [5.87, 1.46, 16.12], [6.7, 4.35, 16.13], [12.98, -2.18, 16.09], [7.95, -0.71, 16.1], [8.8, 2.19, 16.11], [10.89, 0.0, 16.11], [8.37, 3.88, 17.34], [10.48, 1.7, 17.32], [0.43, 4.59, 17.33], [12.55, -0.5, 17.33], [2.51, 2.4, 17.34], [3.34, 5.3, 17.35], [9.2, 6.75, 17.33], [4.61, 0.23, 17.34], [5.44, 3.14, 17.39], [6.26, 6.04, 17.34], [6.69, -1.92, 17.33], [7.55, 0.98, 17.34], [9.61, -1.2, 17.32], [-4.1, 8.66, 1.36], [-0.04, 1.56, 1.36], [-1.42, 3.92, 1.4], [-2.74, 6.32, 1.39], [-1.35, 8.67, 1.39], [2.69, 1.57, 1.35], [1.3, 3.89, 1.4], [-0.02, 6.27, 1.44], [1.38, 8.6, 1.4], [5.45, 1.58, 1.36], [4.05, 3.9, 1.36], [2.72, 6.22, 1.39], [4.08, 8.61, 1.37], [8.14, 1.56, 1.36], [6.77, 3.95, 1.36], [5.43, 6.28, 1.35], [-2.73, 7.87, 3.57], [1.35, 0.8, 3.54], [-0.06, 3.12, 3.59], [-1.41, 5.48, 3.61], [-0.02, 7.85, 3.6], [4.07, 0.8, 3.58], [2.69, 3.13, 3.59], [1.32, 5.46, 3.61], [2.69, 7.83, 3.56], [6.76, 0.78, 3.57], [5.42, 3.13, 3.59], [4.07, 5.43, 3.55], [5.42, 7.84, 3.56], [9.48, 0.76, 3.57], [8.11, 3.13, 3.6], [6.77, 5.5, 3.59], [-1.41, 7.06, 5.78], [2.72, 0.02, 5.76], [1.32, 2.33, 5.8], [-0.08, 4.67, 5.8], [1.32, 7.04, 5.8], [5.42, -0.01, 5.79], [4.07, 2.37, 5.82], [2.7, 4.67, 5.82], [4.0, 7.0, 5.67], [8.12, -0.03, 5.79], [6.77, 2.33, 5.82], [5.43, 4.77, 5.89], [6.77, 7.12, 5.74], [10.85, 0.01, 5.74], [9.46, 2.32, 5.81], [8.09, 4.72, 5.84], [-0.18, 6.23, 7.94], [4.06, -0.8, 7.98], [2.74, 1.64, 8.04], [1.25, 3.83, 8.04], [2.47, 6.08, 8.01], [6.72, -0.85, 7.99], [5.41, 1.53, 8.04], [4.04, 3.96, 8.06], [6.53, 6.29, 8.11], [8.09, 1.5, 8.03], [6.72, 3.79, 8.04], [12.34, -0.62, 7.94], [10.81, 1.56, 8.01], [9.4, 3.87, 8.01], [1.1, 5.36, 10.24], [-0.11, 7.72, 10.12], [4.04, 0.68, 10.31], [2.59, 3.04, 10.34], [3.88, 5.38, 10.4], [2.52, 7.65, 10.46], [6.75, 0.64, 10.29], [5.33, 3.09, 10.35], [6.63, 5.43, 10.52], [5.47, 7.78, 10.62], [9.39, 0.69, 10.47], [8.03, 3.1, 10.32], [-1.62, 5.5, 10.05], [-2.83, 7.76, 10.11], [1.23, 0.75, 10.33], [-0.2, 3.05, 10.31], [9.66, -1.27, 8.18]]}, "run_times": ["search for forms and paths on the learned potential PET-MAD, 20 runs (107 to 187 atoms): 2 to 3,001 s each on 8 vCPUs (AMD EPYC, Intel Xeon).", "search for forms and paths on the learned potential PET-MAD, 2 runs (186 to 188 atoms): 7,364 to 14,265 s each on 16 vCPUs (AMD EPYC).", "force constants on the learned potential PET-MAD, from which DFT's optimiser starts, 19 runs (186 to 187 atoms): 57 to 552 s each on 8 vCPUs (AMD EPYC, Intel Xeon).", "r²SCAN relaxations of forms, paths and saddles in the DFT code, 22 runs (186 to 187 atoms): 21 to 224 s each on one H100.", "r²SCAN single point, with a search for lower electronic states, in the DFT code, 20 runs (107 to 187 atoms): 41 to 105 s each on one H100.", "PBEsol stresses of the perfect crystal, for its lattice, in the DFT code (1 atoms): 5 s on 16 vCPUs (AMD EPYC).", "PBEsol single point, with a search for lower electronic states, in the DFT code, 16 runs (107 to 187 atoms): 24 to 54 s each on one H100.", "RPBE stresses of the perfect crystal, for its lattice, in the DFT code (1 atoms): 5 s on 16 vCPUs (AMD EPYC).", "RPBE single point, with a search for lower electronic states, in the DFT code, 16 runs (107 to 187 atoms): 23 to 51 s each on one H100.", "r²SCAN single point, with a search for lower electronic states, in the DFT code, 2 runs (108 to 187 atoms): 49 to 126 s each on one H200.", "PBEsol single point, with a search for lower electronic states, in the DFT code, 2 runs (108 to 187 atoms): 20 to 70 s each on one H200.", "RPBE single point, with a search for lower electronic states, in the DFT code, 2 runs (108 to 187 atoms): 27 to 78 s each on one H200.", "r²SCAN relaxations of forms, paths and saddles in the DFT code, 4 runs (107 to 108 atoms): 448 to 2,691 s each on 8 vCPUs (AMD EPYC 9755)."]}